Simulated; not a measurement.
{"formula": "Cu2PdSe3", "space_group": "C2/m", "property": "band gap", "method": {"name": "HSE06, without phonons or spin–orbit coupling", "program": "dft", "known_error": "In our tests HSE06 closed several narrow gaps, of up to 0.3 eV, and an optical one of 0.75 eV. A zero can also be false where the real crystal has a lower symmetry."}, "notes": ["The calculation keeps the crystal's symmetry, so it could miss a gap that needs orbitals or charges to order, or atoms to pair."], "structure": {"cell": {"a": 18.727, "b": 3.796, "c": 6.545, "beta": 95.52}, "sites": [["Cu", "4i", 0.0402, 0, 0.1664], ["Cu", "4i", 0.29, 0, 0.569], ["Pd", "4i", 0.3455, 0, 0.9677], ["Se", "4i", 0.0888, 0, 0.8378], ["Se", "4i", 0.2461, 0, 0.2147], ["Se", "4i", 0.4169, 0, 0.641]], "relaxed_in": "r²SCAN", "starting_structure": "a calculated one from the Alexandria database"}, "values": {"band_gap_eV": 0.0}, "ground_state": {"method": "r²SCAN", "program": "dft", "energy_above_hull_meV_per_atom": 72, "band_gap_eV": 0.0, "magnetic_order": "none"}, "run_times": {"this_property": ["HSE06 single point with band energies (12 atoms, 80 k-points, bands at 9 k-points): 1.8 min on 16 vCPUs (Intel Xeon).", "HSE06 single point (12 atoms, 80 k-points): 63 s on 16 vCPUs (Intel Xeon).", "Together these used 45 vCPU-minutes."]}}